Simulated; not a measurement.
{"formula": "HfTa5C4", "space_group": "C2/m", "property": "optical response and colour of a metal", "method": {"name": "r²SCAN", "program": "dft", "known_error": "In our tests on 21 metals, its reflectance near 633 nm missed the measured one by 4 percentage points in the median, but by 19 to 28 in copper, TiN and AuAl₂, and in an earlier test by 38 in VN."}, "notes": ["The spectrum is that of independent particles, without local fields or spin–orbit coupling. The free electrons' damping isn't calculated, but taken as 0.1 eV. The transitions between bands are smeared by 0.1 eV, and their lifetimes, which would smooth peaks and dips, are left out.", "A reflectance is a flat surface's at normal incidence, and the colour is that of its mirror reflection in daylight. They and ε are means over polarisations. The film is free-standing and has that mean ε, and the sunlight is AM1.5G. The sphere is far smaller than the wavelength, and a value for a range is a mean over photon energy.", "The lowest plasmon is taken as the first energy at which ε₁ rises through zero with an ε₂ under 2, or under 5 if that zero is sharp. The strongest peak of energy loss can lie far higher. Over 8 eV ε₁ often grazes zero, so the plasmon can be many eV wide, and another zero could have counted. Its energy hasn't been tested against measurement."], "values": {"unscreened_plasma_energy_of_free_electrons_eV": 3.21, "least_unscreened_plasma_energy_over_polarisations_eV": 2.28, "polarisation_of_plasmon_and_onset": "in the direction in which the crystal conducts best", "lowest_plasmon_eV": 22.74, "interband_onset_eV": null, "reflectance_percent": {"450 nm": 46, "550 nm": 49, "633 nm": 50, "650 nm": 51}, "permittivity_at_633_nm": {"ε1": 4.3, "ε2": 19}, "interband_ε2": {"0.5 eV": 45, "0.75 eV": 36, "1 eV": 29, "1.25 eV": 26, "1.5 eV": 25, "2 eV": 19, "3 eV": 14, "5 eV": 11}, "colour_CIELAB": {"L*": 75, "a*": 0, "b*": 3, "C*": 3}, "sunlight_absorbed_by_an_opaque_piece_percent": 47, "daylight_through_a_10_nm_film_percent": 24, "width_of_hyperbolic_range_eV": 0.0, "absorption_of_a_small_sphere_in_water_um2_per_um3": {"400 to 700 nm": 13, "700 to 1350 nm": 4.7}, "mean_interband_ε2_from_800_to_2500_nm": 31}, "structure": {"cell": {"a": 13.739, "b": 3.132, "c": 6.286, "beta": 103.97}, "sites": [["Hf", "2a", 0, 0, 0], ["Ta", "2c", 0, 0, 0.5], ["Ta", "4i", 0.332, 0, 0.672], ["Ta", "4i", 0.3347, 0, 0.1577], ["C", "4i", 0.169, 0, 0.086], ["C", "4i", 0.496, 0, 0.7401]], "relaxed_in": "r²SCAN", "starting_structure": "a calculated one from the Alexandria database"}, "ground_state": {"method": "r²SCAN", "program": "dft", "energy_above_hull_meV_per_atom": 107, "magnetic_order": "none"}, "notes_on_the_results": {"notes": ["The free electrons' plasma energy is 3.21 eV (3.8 along b, 3.4 at 4° from c and 2.3 nearly perpendicular to the bc plane). The plasmon is given for light polarised in the direction in which the crystal conducts best. That polarisation's ε₁ first rises through zero at 1.21 eV, but with an ε₂ of 24 that is too damped to count as a plasmon. The lowest zero that is sharp, or has little loss, is the plasmon at 22.74 eV.", "For light polarised in the direction in which the crystal conducts best, the ε₂ of the transitions between bands is already over 1 at 0.3 eV, the lowest energy that is looked at, so no onset is given. A clear window, in which it stays under 1 just above the plasmon, is looked for only where the plasmon lies under 5 eV.", "At 633 nm, depending on the polarisation, the reflectance runs from 49 to 52%, a contrast of 3 points.", "The absorption of a small sphere of it in water has no strong, clear peak between 0.5 and 5 eV, but rises to 42 μm² per μm³ by 5 eV. The sphere's plasmon needs ε₁ near −3.5 and a small ε₂.", "From 0.36 eV to 1.20 eV, ε₁ is negative for one polarisation and positive for another, and that is the widest of several such stretches. But to count as hyperbolic it has to be larger in size than ε₂ in both, and no such range is 0.05 eV wide. Within that stretch it comes nearest at 0.84 eV, where ε is −15 + 41i along b and 15 + 31i along a."]}, "run_times": {"this_property": ["r²SCAN single point with independent-particle optics (10 atoms, 525 k-points, 72 empty bands): 8.0 min on 16 vCPUs (AMD EPYC)."]}}